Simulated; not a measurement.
{"formula": "BaAg2Ga6", "space_group": "Immm", "property": "optical response and colour of a metal", "method": {"name": "r²SCAN", "program": "dft", "known_error": "In our tests on 21 metals, its reflectance near 633 nm missed the measured one by 4 percentage points in the median, but by 19 to 28 in copper, TiN and AuAl₂, and in an earlier test by 38 in VN."}, "notes": ["The spectrum is that of independent particles, without local fields or spin–orbit coupling. The free electrons' damping isn't calculated, but taken as 0.1 eV. The transitions between bands are smeared by 0.1 eV, and their lifetimes, which would smooth peaks and dips, are left out.", "A reflectance is a flat surface's at normal incidence, and the colour is that of its mirror reflection in daylight. They and ε are means over polarisations. The film is free-standing and has that mean ε, and the sunlight is AM1.5G. The sphere is far smaller than the wavelength, and a value for a range is a mean over photon energy.", "r²SCAN puts the filled d bands of Ag too high, so any transitions from them begin too low, in a true metal by some tenths of an eV.", "The lowest plasmon is taken as the first energy at which ε₁ rises through zero with an ε₂ under 2, or under 5 if that zero is sharp. The strongest peak of energy loss can lie far higher. Over 8 eV ε₁ often grazes zero, so the plasmon can be many eV wide, and another zero could have counted. Its energy hasn't been tested against measurement."], "values": {"unscreened_plasma_energy_of_free_electrons_eV": 4.47, "least_unscreened_plasma_energy_over_polarisations_eV": 3.86, "polarisation_of_plasmon_and_onset": "along a", "lowest_plasmon_eV": 11.87, "interband_onset_eV": null, "reflectance_percent": {"450 nm": 60, "550 nm": 61, "633 nm": 60, "650 nm": 60}, "permittivity_at_633_nm": {"ε1": -0.67, "ε2": 30}, "interband_ε2": {"0.5 eV": 31, "0.75 eV": 27, "1 eV": 26, "1.25 eV": 25, "1.5 eV": 27, "2 eV": 30, "3 eV": 17, "5 eV": 4.3}, "plasmonic_quality_−ε1/ε2_at_633_nm": 0.02, "colour_CIELAB": {"L*": 82, "a*": -1, "b*": 1, "C*": 1}, "sunlight_absorbed_by_an_opaque_piece_percent": 40, "daylight_through_a_10_nm_film_percent": 15, "width_of_hyperbolic_range_eV": 0.0, "absorption_of_a_small_sphere_in_water_um2_per_um3": {"400 to 700 nm": 11, "700 to 1350 nm": 4.7}, "mean_interband_ε2_from_800_to_2500_nm": 26}, "structure": {"cell": {"a": 4.436, "b": 7.482, "c": 11.649}, "sites": [["Ba", "2a", 0, 0, 0], ["Ag", "4j", 0.5, 0, 0.3833], ["Ga", "4h", 0, 0.1662, 0.5], ["Ga", "8l", 0, 0.2993, 0.3004]], "relaxed_in": "r²SCAN", "starting_structure": "a calculated one from the Alexandria database"}, "ground_state": {"method": "r²SCAN", "program": "dft", "energy_above_hull_meV_per_atom": 90, "magnetic_order": "none"}, "notes_on_the_results": {"notes": ["The free electrons' plasma energy is 4.47 eV (4.8 along a, 3.9 along b and 4.7 along c). The plasmon is given for light polarised along a, where the crystal conducts best. That polarisation's ε₁ first rises through zero at 1.21 eV, but with an ε₂ of 13 that is too damped to count as a plasmon. The lowest zero that is sharp, or has little loss, is the plasmon at 11.87 eV.", "Up to 8 eV, the mean ε₂ of the transitions between bands has a local peak of 33 at 1.8 eV. For light polarised along a, the ε₂ of the transitions between bands is already over 1 at 0.3 eV, the lowest energy that is looked at, so no onset is given. A clear window, in which it stays under 1 just above the plasmon, is looked for only where the plasmon lies under 5 eV.", "At 633 nm, by axis, ε is 3.2 + 25i along a, −5.8 + 32i along b and 0.61 + 34i along c. Depending on the polarisation, it reflects 56% along a, 64% along b and 62% along c, a contrast of 9 points by the unrounded values.", "The absorption of a small sphere of it in water has no strong, clear peak between 0.5 and 5 eV, but rises to 114 μm² per μm³ by 5 eV. The sphere's plasmon needs ε₁ near −3.5 and a small ε₂.", "From 1.78 eV to 2.84 eV, ε₁ is negative for one polarisation and positive for another, and that is the widest of several such stretches. But to count as hyperbolic it has to be larger in size than ε₂ in both, and no such range is 0.05 eV wide. Within that stretch it comes nearest at 2.72 eV, where ε is 4.0 + 20i along a, −4.9 + 15i along b and −15 + 19i along c."]}, "run_times": {"this_property": ["r²SCAN single point with independent-particle optics (9 atoms, 320 k-points, 80-point k-mesh for the optics, 125 bands, k·p interpolation between the k-points): 75 s on 4 vCPUs (AMD EPYC)."]}}